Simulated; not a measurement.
{"material": "amorphous SiO₂/largely crystalline HfO₂ with an oxide layer of 75% Ge and 25% Ce", "family": "dipole layers between amorphous silica and largely crystalline hafnia", "design": {"dopant": "Ge", "codopant": "Ce", "share": 25}, "added_cations_1e14_per_cm2": {"Ce": 1.81, "Ge": 5.44}, "method": "Learned potentials made this structure. NEP89 quenched the two films, and PET-MAD relaxed them, and then, with every mass set to 25 u, melted the middle of the stack at 5000 K, held it at 3200 K for 4.5 ps, cooled it to 1400 K in 9 ps and then to 100 K, and relaxed it. r²SCAN at 500 eV (PAW, Γ point, dipole correction) then relaxed it for up to 12 steps, towards 0.12 eV/Å. Atoms tagged 0 stayed where the potentials put them, and those tagged 2 moved as one body. The undoped stacks' and crystalline oxides' values were calculated beforehand in the DFT code, with the same PAW files. A threshold shift is the vacuum step of a blank, which is the same stack with a layer of HfO₂, less this stack's.", "check_against_measurements": "This method missed its check: for six elements, differences between mean shifts were 0.32 V off, where 0.25 was allowed and predicting no change gives 0.44. That supports a large change's direction, and not its size. The other quantities are unchecked. No measured shift was compared for Ce. No measured shift was compared for Ge.", "limits": "There is no silicon channel, gate metal or fixed charge, and the layer was put at the interface by hand. The potentials have no explicit long-range electrostatics. PET-MAD's energies favour large dipoles more than r²SCAN's do, so it probably exaggerates differences between layers. The slab's free faces can set its gap. The melt's height is fixed by an assumed volume for each oxide, which the added thickness mostly repeats.", "note": "This is one small glass. Its step scatters from glass to glass by 0.6 to 1.2 V, depending on the layer, so only the mean of many is a prediction. A state's shares are as the DFT code divides it among the atoms, and another division would give other shares.", "zero_of_the_shifts": "The blank only adds HfO₂ to HfO₂, which should shift nothing, yet its vacuum step lies 0.26 ± 0.05 V from that of the stack with no layer, for an unknown cause. So the zero of these shifts is unsure by about that much, and those from the blank were mostly more negative than the measured ones.", "threshold_shift_of_all_cells_V": {"mean": -0.281, "standard_error": 0.07, "cells": 121, "mean_from_the_stack_with_no_layer": -0.006}, "r2SCAN": {"vacuum_step_hafnia_less_silica_eV": -2.634, "slab_gap_eV": 0.678, "highest_filled_state_shares": {"Si": 0.05, "O": 0.93, "Hf": 0.0, "Ce": 0.02, "Ge": 0.0}, "lowest_empty_state_shares": {"Si": 0.0, "O": 0.04, "Hf": 0.0, "Ce": 0.96, "Ge": 0.0}, "threshold_shift_V": 0.781, "largest_force_left_eV_per_angstrom": 0.097, "dopants": {"Ce": {"effective_coordination_number": 4.37, "oxygen_bond_angstrom": 2.228, "share_of_its_oxygens_on_Si": 0.36, "share_of_its_oxygens_on_Hf": 0.55}, "Ge": {"effective_coordination_number": 4.12, "oxygen_bond_angstrom": 1.764, "share_of_its_oxygens_on_Si": 0.27, "share_of_its_oxygens_on_Hf": 0.59}}, "Si_O_Si_bridges": 45, "oxygens_on_one_Si": 8, "O_O_bonds": 0}, "structure_from_the_learned_potentials": {"cell_angstrom": [10.5, 10.5, 29.0], "elements": "Si Si Si O O O O O Si O O O O O O O O O Si O Si O O O Si O O O O O Si O Si O O Si Si O Si Si Si O O O Si O O O Si O O Si O Si Si O O O O O O O O Si O O O Si Si O Si Si Hf O O Hf Hf O Hf O O O O O O Hf O Hf O Hf Hf O O Hf Hf O O O O Hf O O Hf O O O O Hf Hf Hf O Hf O O O O O Hf O O O O O Hf O Hf Hf O Hf O O O Hf O Hf O O O O O Hf O O O O Ce O O O O Ge O O Ce Ge O O Ge O O O O Ge O O Ge O Ge", "tags": "101000110010010110110100101010110101100011110110011011010001100101011000122122212221121222221212122211121121112211112121112121221111222221211121111111111111111111111111", "positions_angstrom": [[6.056, 7.128, 11.007], [5.356, 6.507, 5.77], [5.428, 1.889, 9.101], [4.18, 5.397, 5.609], [1.628, 4.806, 5.537], [1.114, 8.47, 7.704], [4.861, 3.124, 9.979], [4.616, 4.213, 12.386], [8.049, 5.33, 5.982], [6.78, 2.412, 8.434], [1.553, 10.18, 12.479], [6.089, 2.103, 5.918], [2.906, 4.525, 7.833], [2.957, 2.213, 12.869], [0.042, 10.028, 5.905], [9.454, 3.621, 11.462], [7.637, 7.462, 11.184], [6.75, 5.894, 5.176], [2.6, 5.654, 9.021], [5.273, 7.475, 12.44], [1.043, 8.726, 6.112], [5.47, 7.961, 9.736], [2.514, 9.02, 5.552], [9.442, 9.755, 8.238], [0.602, 1.75, 9.428], [4.476, 9.098, 7.456], [7.536, 7.883, 13.927], [7.927, 3.803, 6.49], [3.781, 0.244, 11.665], [8.487, 1.21, 6.687], [0.062, 4.542, 10.443], [1.939, 1.174, 10.196], [0.017, 8.71, 8.862], [0.854, 4.93, 11.951], [3.513, 2.834, 5.896], [2.263, 1.003, 11.815], [9.678, 2.074, 11.76], [0.571, 7.324, 5.451], [4.574, 1.642, 6.269], [4.758, 7.742, 8.29], [4.453, 2.814, 13.143], [9.803, 1.25, 10.344], [5.83, 0.735, 10.149], [4.878, 3.371, 17.474], [0.358, 5.767, 5.89], [0.759, 3.332, 9.588], [0.8, 9.086, 10.214], [5.62, 6.753, 7.352], [9.351, 6.058, 8.416], [1.144, 5.766, 9.702], [9.195, 5.03, 9.615], [4.083, 9.208, 5.875], [3.481, 5.272, 10.319], [0.739, 6.19, 12.956], [9.804, 0.37, 7.109], [9.568, 7.468, 9.154], [4.896, 7.964, 5.151], [0.142, 5.61, 7.511], [4.504, 1.344, 7.874], [8.706, 1.593, 12.975], [4.449, 3.115, 14.73], [0.369, 1.413, 7.814], [4.37, 0.25, 5.451], [4.773, 4.51, 10.801], [9.456, 5.36, 5.155], [1.329, 7.567, 12.378], [3.315, 7.041, 8.456], [0.746, 8.982, 11.824], [5.351, 0.521, 11.671], [8.207, 6.273, 7.302], [3.06, 4.377, 6.21], [7.349, 2.369, 6.898], [8.742, 1.709, 14.936], [9.913, 5.174, 23.793], [6.417, 7.981, 23.848], [8.101, 9.912, 19.738], [1.167, 9.132, 23.418], [9.915, 10.424, 23.794], [8.164, 3.881, 23.422], [1.733, 0.554, 17.859], [1.165, 7.662, 22.027], [1.164, 5.138, 21.835], [2.914, 5.174, 23.789], [1.292, 8.581, 18.204], [6.529, 0.97, 20.101], [2.915, 1.298, 22.319], [4.6, 0.994, 18.245], [8.167, 9.131, 23.422], [6.412, 2.731, 23.849], [6.414, 1.295, 22.324], [1.164, 3.882, 23.417], [8.163, 2.41, 22.036], [6.238, 3.627, 19.733], [2.916, 6.548, 22.319], [6.354, 7.451, 18.494], [4.673, 10.387, 21.836], [6.325, 9.886, 12.283], [2.916, 7.984, 23.844], [4.67, 5.138, 21.837], [4.665, 3.882, 23.419], [4.613, 8.659, 18.211], [2.947, 6.236, 20.254], [1.274, 10.083, 19.689], [8.166, 7.661, 22.033], [8.25, 8.286, 18.582], [9.777, 7.093, 16.526], [8.164, 5.135, 21.839], [2.958, 7.461, 18.647], [10.119, 7.465, 18.524], [2.998, 2.252, 18.236], [4.668, 7.662, 22.031], [9.913, 1.296, 22.322], [5.533, 9.537, 14.987], [9.843, 3.774, 20.114], [0.265, 1.123, 14.891], [6.436, 6.193, 20.199], [8.164, 10.386, 21.839], [6.408, 2.022, 18.284], [6.414, 5.172, 23.796], [9.622, 3.619, 14.972], [1.01, 3.028, 18.58], [9.893, 6.227, 20.122], [1.163, 10.387, 21.835], [8.038, 4.741, 19.723], [9.918, 7.983, 23.845], [4.672, 10.09, 19.718], [4.669, 9.132, 23.42], [1.163, 2.411, 22.028], [1.176, 4.766, 19.763], [2.13, 2.526, 16.273], [6.345, 8.898, 20.052], [7.837, 5.773, 18.026], [6.416, 6.545, 22.323], [4.666, 2.412, 22.03], [9.914, 6.547, 22.321], [6.416, 10.422, 23.798], [2.916, 10.424, 23.788], [3.081, 3.76, 19.595], [2.913, 2.734, 23.843], [4.625, 6.168, 18.218], [4.71, 4.909, 19.753], [2.852, 1.055, 20.12], [9.915, 2.733, 23.846], [9.861, 1.02, 19.982], [0.74, 2.01, 12.345], [8.338, 6.059, 15.692], [6.01, 5.542, 10.676], [9.605, 6.446, 13.27], [2.943, 8.953, 20.081], [6.9, 2.301, 16.107], [5.668, 3.573, 15.871], [8.22, 2.994, 18.492], [9.766, 1.534, 17.226], [1.107, 3.41, 14.104], [6.935, 9.595, 16.183], [9.677, 9.082, 12.29], [6.858, 7.868, 16.527], [5.994, 8.699, 13.505], [8.211, 10.317, 15.303], [1.314, 6.062, 18.284], [7.079, 0.022, 17.768], [1.374, 5.544, 14.294], [0.865, 1.306, 16.509], [6.473, 5.031, 15.451], [5.607, 1.81, 12.659], [9.857, 2.407, 18.867], [10.038, 9.061, 19.971], [8.639, 7.742, 12.552]]}, "structure_after_r2SCAN": {"cell_angstrom": [10.5, 10.5, 29.0], "elements": "Si Si Si O O O O O Si O O O O O O O O O Si O Si O O O Si O O O O O Si O Si O O Si Si O Si Si Si O O O Si O O O Si O O Si O Si Si O O O O O O O O Si O O O Si Si O Si Si Hf O O Hf Hf O Hf O O O O O O Hf O Hf O Hf Hf O O Hf Hf O O O O Hf O O Hf O O O O Hf Hf Hf O Hf O O O O O Hf O O O O O Hf O Hf Hf O Hf O O O Hf O Hf O O O O O Hf O O O O Ce O O O O Ge O O Ce Ge O O Ge O O O O Ge O O Ge O Ge", "tags": "101000110010010110110100101010110101100011110110011011010001100101011000122122212221121222221212122211121121112211112121112121221111222221211121111111111111111111111111", "positions_angstrom": [[6.081, 6.978, 10.908], [5.356, 6.507, 5.77], [5.453, 1.82, 9.088], [4.18, 5.397, 5.609], [1.628, 4.806, 5.537], [1.114, 8.47, 7.704], [4.833, 2.995, 10.004], [4.656, 4.094, 12.35], [8.049, 5.33, 5.982], [6.78, 2.412, 8.434], [1.6, 10.071, 12.462], [6.089, 2.103, 5.918], [2.906, 4.525, 7.833], [2.974, 2.085, 12.719], [0.042, 10.028, 5.905], [9.495, 3.587, 11.47], [7.657, 7.334, 11.079], [6.75, 5.894, 5.176], [2.626, 5.646, 9.017], [5.265, 7.247, 12.338], [1.043, 8.726, 6.112], [5.482, 7.905, 9.728], [2.514, 9.02, 5.552], [9.442, 9.755, 8.238], [0.623, 1.717, 9.4], [4.476, 9.098, 7.456], [7.547, 7.641, 13.787], [7.927, 3.803, 6.49], [3.803, 0.07, 11.546], [8.487, 1.21, 6.687], [0.11, 4.504, 10.408], [1.941, 1.073, 10.134], [0.017, 8.71, 8.862], [0.964, 4.805, 11.911], [3.513, 2.834, 5.896], [2.312, 0.85, 11.719], [9.668, 2.021, 11.693], [0.571, 7.324, 5.451], [4.574, 1.642, 6.269], [4.758, 7.742, 8.29], [4.474, 2.657, 13.026], [9.796, 1.232, 10.273], [5.882, 0.618, 10.072], [4.934, 2.967, 17.341], [0.358, 5.767, 5.89], [0.817, 3.289, 9.588], [0.829, 9.02, 10.217], [5.62, 6.753, 7.352], [9.351, 6.058, 8.416], [1.169, 5.746, 9.711], [9.233, 5.01, 9.616], [4.083, 9.208, 5.875], [3.508, 5.218, 10.308], [0.79, 6.055, 12.916], [9.804, 0.37, 7.109], [9.574, 7.461, 9.164], [4.896, 7.964, 5.151], [0.142, 5.61, 7.511], [4.504, 1.344, 7.874], [8.677, 1.475, 12.858], [4.436, 2.861, 14.629], [0.369, 1.413, 7.814], [4.37, 0.25, 5.451], [4.784, 4.411, 10.759], [9.456, 5.36, 5.155], [1.372, 7.46, 12.396], [3.315, 7.041, 8.456], [0.781, 8.871, 11.816], [5.378, 0.347, 11.573], [8.207, 6.273, 7.302], [3.06, 4.377, 6.21], [7.349, 2.369, 6.898], [8.777, 1.395, 14.806], [9.998, 4.639, 23.509], [6.501, 7.446, 23.564], [8.189, 9.402, 19.471], [1.251, 8.597, 23.133], [10.0, 9.889, 23.51], [8.248, 3.346, 23.138], [1.811, 0.059, 17.552], [1.25, 7.127, 21.743], [1.248, 4.603, 21.551], [2.998, 4.639, 23.505], [1.386, 8.078, 17.909], [6.592, 0.455, 19.857], [3.0, 0.764, 22.035], [4.691, 0.52, 17.979], [8.251, 8.596, 23.138], [6.496, 2.196, 23.565], [6.498, 0.76, 22.04], [1.249, 3.347, 23.133], [8.247, 1.876, 21.751], [6.343, 3.125, 19.521], [3.0, 6.013, 22.035], [6.433, 6.964, 18.219], [4.758, 9.852, 21.552], [6.316, 9.697, 12.21], [3.0, 7.449, 23.56], [4.755, 4.604, 21.553], [4.75, 3.347, 23.135], [4.7, 8.176, 17.927], [3.036, 5.728, 19.956], [1.364, 9.567, 19.385], [8.25, 7.126, 21.749], [8.335, 7.769, 18.358], [9.842, 6.694, 16.255], [8.248, 4.6, 21.555], [3.046, 6.959, 18.349], [10.208, 6.965, 18.242], [3.075, 1.764, 17.988], [4.752, 7.128, 21.747], [9.997, 0.761, 22.038], [5.554, 9.207, 14.906], [9.937, 3.264, 19.876], [0.288, 0.84, 14.641], [6.52, 5.682, 19.912], [8.249, 9.851, 21.555], [6.478, 1.565, 18.083], [6.499, 4.637, 23.512], [9.618, 3.367, 14.9], [1.097, 2.523, 18.345], [9.969, 5.71, 19.84], [1.248, 9.852, 21.551], [8.144, 4.256, 19.445], [10.002, 7.449, 23.561], [4.753, 9.583, 19.432], [4.753, 8.597, 23.136], [1.247, 1.876, 21.744], [1.263, 4.261, 19.49], [2.218, 2.106, 16.05], [6.418, 8.392, 19.771], [7.949, 5.275, 17.738], [6.501, 6.011, 22.039], [4.75, 1.878, 21.746], [9.999, 6.012, 22.037], [6.5, 9.887, 23.514], [3.001, 9.89, 23.504], [3.156, 3.247, 19.37], [2.997, 2.199, 23.559], [4.716, 5.678, 17.93], [4.798, 4.392, 19.444], [2.93, 0.53, 19.834], [10.0, 2.199, 23.562], [9.948, 0.503, 19.716], [0.729, 1.894, 12.277], [8.409, 5.643, 15.416], [6.048, 5.398, 10.562], [9.638, 6.264, 13.115], [3.026, 8.432, 19.791], [6.927, 1.938, 15.928], [5.708, 3.228, 15.734], [8.307, 2.501, 18.256], [9.862, 1.077, 16.981], [1.118, 3.234, 13.993], [7.033, 9.189, 15.973], [9.71, 8.945, 12.275], [6.968, 7.456, 16.296], [5.994, 8.457, 13.381], [8.255, 9.992, 15.076], [1.388, 5.549, 18.001], [7.211, -0.425, 17.564], [1.351, 5.378, 14.272], [0.955, 0.881, 16.235], [6.488, 4.688, 15.297], [5.616, 1.636, 12.565], [9.94, 1.909, 18.627], [10.145, 8.546, 19.685], [8.672, 7.589, 12.436]]}, "run_times": ["melt and quench of 2 cells with the learned potential PET-MAD, 64 runs (168 atoms): 2,099 to 6,248 s each on 4 vCPUs (AMD EPYC, Intel Xeon).", "r²SCAN relaxation, 127 runs (168 atoms): 336 to 10,335 s each on 16 vCPUs (AMD EPYC, Intel Xeon).", "HSE06 single point, 4 runs (168 atoms): 605 to 1,280 s each on 16 vCPUs (AMD EPYC, Intel Xeon)."]}